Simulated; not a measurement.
{"formula": "V4SiC2As", "space_group": "P-6m2", "property": "orbital make-up of the electronic states", "method": {"name": "r²SCAN, with Löwdin's projections of the states", "program": "our DFT code", "known_error": "In our tests on 61 crystals, our DFT code and VASP agreed within 0.05 eV on a centre and 1 point on a share nine times in ten, but another choice of orbitals often changes a share by 10 to 60% of itself, and typically moves a centre by 0.1 eV, or by 0.3 for an early metal's d and 0.7 for a metal's p."}, "notes": ["Our DFT code projects the states on free atoms' orbitals, made orthogonal by Löwdin's method, and our own script averages over energy, so counts and shares are approximate.", "A shell's centre is the mean energy of the middle 80% of its filled states, over all its element's atoms, and its marks are the means around their 10% and 90% points. Its count includes its share of the bonds, so a formally empty shell has one too.", "Energies are from the Fermi level, and states are counted down to −17 eV. A shell may have gaps between its marks, so its centre is a mean and needn't be a level. Weight in a distant band can pull a mark far out, and the centre too.", "Densities of states are of both spins, and are converged to about 5%, except beside narrow peaks and in dips. Those at the Fermi level are averaged over about 0.1 eV, so beside a steep edge they take in its tail.", "The rest of the states lies in shells that aren't named, such as most elements' outer s, or in no orbital, as between the atoms. Most metals' empty p shells aren't projected on, so their neighbours' counts and shares take in part of that weight."], "structure": {"cell": {"a": 3.035, "c": 11.542}, "sites": [["V", "2g", 0, 0, 0.3429], ["V", "2h", "1/3", "2/3", 0.1582], ["Si", "1a", 0, 0, 0], ["C", "2i", "2/3", "1/3", 0.2506], ["As", "1d", "1/3", "2/3", 0.5]], "relaxed_in": "r²SCAN", "starting_structure": "a calculated one from the Open Quantum Materials Database"}, "values": {"filled_shells": {"V 3d": {"electrons_per_atom": 3.9, "centre_eV": -2.94, "lower_mark_eV": -7.0, "upper_mark_eV": -0.5}, "Si 3p": {"electrons_per_atom": 2.9, "centre_eV": -3.78, "lower_mark_eV": null, "upper_mark_eV": -1.5}, "C 2p": {"electrons_per_atom": 3.3, "centre_eV": -4.66, "lower_mark_eV": -6.3, "upper_mark_eV": -3.4}, "As 4s": {"electrons_per_atom": 1.6, "centre_eV": -12.15, "lower_mark_eV": -14.3, "upper_mark_eV": -7.9}, "As 4p": {"electrons_per_atom": 3.6, "centre_eV": -4.54, "lower_mark_eV": null, "upper_mark_eV": -1.6}}, "states_at_the_fermi_level_per_eV_per_atom": 0.63, "mean_states_per_eV_per_atom_in_ranges_from_the_fermi_level": {"−1.5 to 0 eV": 0.47, "−0.3 to 0 eV": 0.47, "0 to 0.3 eV": 0.62, "0 to 1.5 eV": 0.94}, "shares_at_the_fermi_level_percent": {"V 3d": 86, "Si 3p": 5, "As 4p": 3, "C 2p": 3, "As 4s": 1, "the rest": 2}, "states_at_the_fermi_level_per_eV_per_atom_of_its_element": {"V 3d": 1.08, "Si 3p": 0.25, "C 2p": 0.077, "As 4s": 0.039, "As 4p": 0.17}}, "ground_state": {"method": "r²SCAN", "program": "our DFT code", "energy_above_hull_meV_per_atom": 54, "magnetic_order": "none"}, "notes_on_the_results": {"notes": ["Part of Si 3p lies far down, among the s bands, which pull its lower mark down to −7.9 eV, so that isn't given as a value.", "Part of As 4p lies far down, among the s bands, which pull its lower mark down to −7.8 eV, so that isn't given as a value.", "Within 1.5 eV of the Fermi level the density of states, per eV and atom and averaged over about 0.1 eV, is highest (1.60) at +1.15 eV. Within 1.5 eV of the Fermi level it is lowest (0.39) at −0.25 eV."]}, "run_times": {"this_property": ["Our DFT code, r²SCAN single point with density of states (8 atoms, 507 k-points, 3,750-point k-mesh for the density of states): 41 s on 4 vCPUs (AMD EPYC)."]}}